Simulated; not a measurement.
{"formula": "Ta2Rh6B", "space_group": "Fm-3m", "property": "Bader charges", "method": {"name": "r²SCAN, with Bader's analysis of the density", "program": "our DFT code", "known_error": "In our tests on over 100 crystals, our DFT code's and VASP's mean charges of an element differed by 0.01 e in the median, and by about 0.3 e at most, in perchlorates, where our DFT code's match a calculation with all the electrons."}, "notes": ["A Bader charge is not an oxidation state: in a salt it's usually smaller, and in an alloy it also counts how the atoms share the space.", "Our own script averages the atoms' charges, and gives any maximum of the density on a bond between two like atoms of a non-metal or metalloid to those atoms.", "Electrons between the atoms, as in an electride, count as an atom's unless the density has a maximum there.", "The values leave out spin–orbit coupling."], "values": {"mean_charges_e": {"Ta": 1.61, "Rh": -0.58, "B": 0.26}, "mean_basin_volumes_Å3": {"Ta": 12.9, "Rh": 15.4, "B": 5.2}}, "structure": {"cell": {"a": 7.904}, "sites": [["Ta", "8c", 0.25, 0.25, 0.25], ["Rh", "24e", 0.2568, 0, 0], ["B", "4a", 0, 0, 0]], "relaxed_in": "r²SCAN", "starting_structure": "a calculated one, made by putting other elements into a structure from the Materials Project or the Crystallography Open Database and relaxing it with the learned potential PET-OMat"}, "ground_state": {"method": "r²SCAN", "program": "our DFT code", "energy_above_hull_meV_per_atom": 3, "magnetic_order": "none"}, "run_times": {"this_property": ["Our DFT code, r²SCAN single point with Bader charges (9 atoms, 9×9×9 k-mesh): 16 s on 4 vCPUs (AMD EPYC)."]}}